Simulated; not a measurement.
{"formula": "Zr3Fe2In3", "space_group": "P-62m", "property": "relaxed structure and formation energy", "method": {"name": "r²SCAN", "program": "dft", "known_error": "On magnetic metals in our tests, it missed measured formation enthalpies by 0.08 eV per atom and volumes by 2% on average. Its competing phases and elements may have used any of our builds. Put on one zero, their energies agreed within 0.13 meV per atom in nine of ten, but about one magnetic run in fifty ended in another state."}, "notes": ["A learned potential took the relaxation's first steps, and DFT finished it. No distortion of lower symmetry was looked for, except any that an order of spins or orbitals brings, so the crystal may be unstable against one.", "The hull is built from a list of measured and predicted phases of these elements, in the same method. Most of those were relaxed by a learned potential and then loosely by DFT, which in a few left the potential's cell as it was.", "In our tests the cohesive energies of 22 transition metals missed by 0.4 eV per atom on average, and a compound carries its elements' errors in proportion.", "The states at the Fermi level are averaged over about 0.1 eV.", "Our list of phases has no other structure of this formula, so none was compared.", "r²SCAN puts the magnetic metals Cr, Fe and Co too low in energy beside many of their compounds, so one that has been made can seem unstable, most of all where that element is among its competing phases. In our tests, the formation energies of CoSb, Co₂P, Zr₂Co, HfCo₂, FeGe, FeSi and Cr₃Si lay about 0.1 to 0.2 eV per atom above measured ones, but those of Pt's alloys with Cr or Fe (CrPt₃, FePt, FePt₃ and Fe₃Pt) lay about as far below.", "r²SCAN can give a metal moments that are too large, or that the real one lacks, and can choose the wrong order."], "structure": {"cell": {"a": 7.319, "c": 3.378}, "sites": [["Zr", "3f", 0.4232, 0, 0], ["Fe", "2d", "1/3", "2/3", 0.5], ["In", "3g", 0.7644, 0, 0.5]], "relaxed_in": "r²SCAN", "before_relaxation": {"source": "a calculated one from the Alexandria database", "space_group": "P-62m", "cell": {"a": 7.33, "c": 3.3}, "sites": [["Zr", "3f", 0.4254, 0, 0], ["Fe", "2d", "1/3", "2/3", 0.5], ["In", "3g", 0.7643, 0, 0.5]]}}, "values": {"formation_energy_eV_per_atom": -0.246, "energy_above_hull_meV_per_atom": 91, "cohesive_energy_eV_per_atom": 4.45, "band_gap_eV": 0.0, "states_at_fermi_level_per_eV_per_atom": 0.4, "unenhanced_sommerfeld_coefficient_mJ_per_K2_per_mol_of_atoms": 0.95, "density_g_per_cm3": 7.74, "volume_Å3_per_atom": 19.58, "magnetic_order": "ferromagnetic", "kind_of_order_is_decided_in_this_method": true, "net_moment_μB_per_formula_unit": 2.46, "dimensions_of_bonding": 3, "is_polar": false, "nearest_neighbours_Å": {"Zr–Fe": 2.76, "Fe–In": 2.86}, "neighbours": {"Zr": "4 Fe at 2.76 Å, 6 In (2 at 3.01 and 4 at 3.17 Å) and 2 Zr at 3.38 Å", "Fe": "6 Zr at 2.76 Å and 3 In at 2.86 Å", "In": "2 Fe at 2.86 Å, 4 In (2 at 2.99 and 2 at 3.38 Å) and 6 Zr (2 at 3.01 and 4 at 3.17 Å)"}, "shortest_distances_of_other_pairs_Å": {"Fe–Fe": 3.38}, "lowest_mixture_of_other_formulas": [{"formula": "Zr2In3", "space_group": "P4/m", "share_of_atoms": 0.625, "formation_energy_eV_per_atom": -0.42, "structure_is_from": "Alexandria"}, {"formula": "ZrFe2", "space_group": "Fd-3m", "share_of_atoms": 0.375, "formation_energy_eV_per_atom": -0.199, "structure_is_from": "the Materials Project"}], "energy_above_that_mixture_meV_per_atom": 91}, "notes_on_the_results": {"notes": ["The formation energy is relative to ω-Zr (lower in r²SCAN than its usual form), ferromagnetic bcc Fe and tetragonal In."]}, "run_times": {"relaxation_and_ground_state": ["The learned potential PET-OMat, first guess at the structure, which DFT may not use (8 atoms): 8 s on 4 vCPUs (Intel Xeon).", "r²SCAN single point, 5 runs (8 atoms, spin-polarised): from 35 s (112 k-points) to 2.3 min (324 k-points, light settings) on 4 vCPUs (Intel Xeon), summing to 8.1 min.", "r²SCAN relaxation, 4 runs (spin-polarised, 5 steps): from 10 s (8 atoms, 275 k-points) to 56 s (16 atoms, 165 k-points) on 16 vCPUs, summing to 2.8 min.", "r²SCAN single point, 11 runs: from 20 s (8 atoms, 275 k-points, spin-polarised, light settings) to 1.8 min (16 atoms, 150 k-points, spin-polarised, light settings) on 4 vCPUs (Intel Xeon), summing to 12 min.", "r²SCAN single point, 9 runs (spin-polarised): from 24 s (32 atoms, 81 k-points, light settings) to 1.9 min (16 atoms, 360 k-points) on 16 vCPUs, summing to 7.8 min.", "r²SCAN single point with band energies (8 atoms, 720 k-points, bands at 140 k-points, spin-polarised): 46 s on 16 vCPUs (Intel Xeon).", "Together these used 4.4 vCPU-hours."]}}